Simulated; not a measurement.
{"formula": "ZnGeO3", "space_group": "Amm2", "property": "orbital make-up of the electronic states", "method": {"name": "r²SCAN, with Löwdin's projections of the states", "program": "our DFT code", "known_error": "In our tests on 61 crystals, our DFT code and VASP agreed within 0.05 eV on a centre and 1 point on a share nine times in ten, but another choice of orbitals often changes a share by 10 to 60% of itself, and typically moves a centre by 0.1 eV, or by 0.3 for an early metal's d and 0.7 for a metal's p."}, "notes": ["Our DFT code projects the states on free atoms' orbitals, made orthogonal by Löwdin's method, and our own script averages over energy, so counts and shares are approximate.", "A shell's centre is the mean energy of the middle 80% of its filled states, over all its element's atoms, and its marks are the means around their 10% and 90% points. Its count includes its share of the bonds, so a formally empty shell has one too.", "What a shell has below the lowest energy that is counted, as in the 2s bands of N, O and F, is left out, so its count can be short.", "In our tests against measurement (in arXiv:1505.05245 and arXiv:2007.11150), r²SCAN put the d states of Zn and Cd 1.6 to 3.2 eV too high.", "Energies are from the valence-band top, and states are counted down to −12 eV, or −17 for Zn 3d and Ge 4s. A shell may have gaps between its marks, so its centre is a mean and needn't be a level. Weight in a distant band can pull a mark far out, and the centre too.", "The shares of the highest filled and the lowest empty state are means over any states that are degenerate with them. Those within 0.3 eV can differ, since a flatter band nearby can outweigh that state.", "The remaining notes are on the crystal's structure and ground state.", "The gap of an oxide of Zn, Cd, In or tetravalent Sn in r²SCAN is often half the real one."], "caution": "Some of these results are doubtful; see the notes after them.", "values": {"filled_shells": {"Zn 3d": {"electrons_per_atom": 9.9, "centre_eV": -4.47, "lower_mark_eV": -5.7, "upper_mark_eV": -2.3}, "Ge 4s": {"electrons_per_atom": 0.5, "centre_eV": -8.28, "lower_mark_eV": -9.2, "upper_mark_eV": -5.1}, "Ge 4p": {"electrons_per_atom": 1.0, "centre_eV": -4.99, "lower_mark_eV": -6.9, "upper_mark_eV": -2.2}, "O 2p": {"electrons_per_atom": 5.1, "centre_eV": -3.44, "lower_mark_eV": -6.9, "upper_mark_eV": -1.2}}, "shares_within_0.3_eV_of_the_valence_band_top_percent": {"O 2p": 75, "Zn 3d": 23, "Ge 4p": 1, "the rest": 1}, "shares_within_0.3_eV_of_the_conduction_band_bottom_percent": {"Ge 4s": 33, "O 2p": 9, "Ge 4p": 2, "the rest": 57}, "shares_of_the_highest_filled_state_percent": {"O 2p": 77, "Zn 3d": 22, "the rest": 1}, "shares_of_the_lowest_empty_state_percent": {"Ge 4s": 33, "O 2p": 5, "Ge 4p": 1, "the rest": 60}}, "structure": {"cell": {"a": 3.005, "b": 5.567, "c": 8.483}, "sites": [["Zn", "2a", 0, 0, 0], ["Ge", "2b", 0.5, 0, 0.3674], ["O", "2a", 0, 0, 0.2485], ["O", "4e", 0.5, 0.2358, 0.9731]], "relaxed_in": "r²SCAN", "starting_structure": "a calculated one from the Alexandria database"}, "ground_state": {"method": "r²SCAN", "program": "our DFT code", "energy_above_hull_meV_per_atom": 87, "magnetic_order": "none"}, "notes_on_the_results": {"notes": ["The rest of the states lies in shells that aren't named, such as most elements' outer s, or in no orbital, as between the atoms. At the conduction-band bottom it is so large that the named shells are a poor description. Most metals' empty p shells aren't projected on, so their neighbours' counts and shares take in part of that weight.", "The remaining notes are on the crystal's structure and ground state.", "Another structure of this formula, one from the Materials Project in space group R-3, lies 71 meV per atom below the crystal."]}, "run_times": {"this_property": ["Our DFT code, r²SCAN single point with density of states (5 atoms, 288 k-points, 2,592-point k-mesh for the density of states): 26 s on 4 vCPUs (AMD EPYC)."]}}